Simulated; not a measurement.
{"formula": "TiNbRu", "space_group": "Cmcm", "property": "orbital make-up of the electronic states", "method": {"name": "r²SCAN, with Löwdin's projections of the states", "program": "our DFT code", "known_error": "In our tests on 61 crystals, our DFT code and VASP agreed within 0.05 eV on a centre and 1 point on a share nine times in ten, but another choice of orbitals often changes a share by 10 to 60% of itself, and typically moves a centre by 0.1 eV, or by 0.3 for an early metal's d and 0.7 for a metal's p."}, "notes": ["Our DFT code projects the states on free atoms' orbitals, made orthogonal by Löwdin's method, and our own script averages over energy, so counts and shares are approximate.", "A shell's centre is the mean energy of the middle 80% of its filled states, over all its element's atoms, and its marks are the means around their 10% and 90% points. Its count includes its share of the bonds, so a formally empty shell has one too.", "Energies are from the Fermi level, and states are counted down to −12 eV, or −17 for Ti 3d and Nb 4d. A shell may have gaps between its marks, so its centre is a mean and needn't be a level. Weight in a distant band can pull a mark far out, and the centre too.", "Densities of states are of both spins, and are converged to about 5%, except beside narrow peaks and in dips. Those at the Fermi level are averaged over about 0.1 eV, so beside a steep edge they take in its tail.", "The rest of the states lies in shells that aren't named, such as most elements' outer s, or in no orbital, as between the atoms. Most metals' empty p shells aren't projected on, so their neighbours' counts and shares take in part of that weight."], "values": {"filled_shells": {"Ti 3d": {"electrons_per_atom": 2.7, "centre_eV": -2.3, "lower_mark_eV": -4.1, "upper_mark_eV": -0.6}, "Nb 4d": {"electrons_per_atom": 4.3, "centre_eV": -2.29, "lower_mark_eV": -4.2, "upper_mark_eV": -0.7}, "Ru 4d": {"electrons_per_atom": 7.3, "centre_eV": -2.9, "lower_mark_eV": -4.3, "upper_mark_eV": -1.5}}, "states_at_the_fermi_level_per_eV_per_atom": 0.41, "mean_states_per_eV_per_atom_in_ranges_from_the_fermi_level": {"−1.5 to 0 eV": 0.77, "−0.3 to 0 eV": 0.42, "0 to 0.3 eV": 0.38, "0 to 1.5 eV": 1.09}, "shares_at_the_fermi_level_percent": {"Ti 3d": 35, "Nb 4d": 31, "Ru 4d": 12, "the rest": 22}, "states_at_the_fermi_level_per_eV_per_atom_of_its_element": {"Ti 3d": 0.42, "Nb 4d": 0.38, "Ru 4d": 0.15}}, "structure": {"cell": {"a": 3.139, "b": 13.642, "c": 4.397}, "sites": [["Ti", "4c", 0, 0.077, 0.25], ["Nb", "4c", 0, 0.7552, 0.25], ["Ru", "4c", 0, 0.4195, 0.25]], "relaxed_in": "r²SCAN", "starting_structure": "a calculated one from the Alexandria database"}, "ground_state": {"method": "r²SCAN", "program": "our DFT code", "energy_above_hull_meV_per_atom": 34, "magnetic_order": "none"}, "notes_on_the_results": {"notes": ["Within 1.5 eV of the Fermi level the density of states, per eV and atom and averaged over about 0.1 eV, is highest (1.97) at +1.25 eV. Within 1.5 eV of the Fermi level it is lowest (0.38) at +0.20 eV."]}, "run_times": {"this_property": ["Our DFT code, r²SCAN single point with density of states (6 atoms, 1,152 k-points, 6,615-point k-mesh for the density of states): 29 s on 16 vCPUs (AMD EPYC)."]}}